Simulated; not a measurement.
{"formula": "IrVO5", "space_group": "C2/c", "property": "magnetic ground state among collinear orders", "method": {"name": "r²SCAN", "program": "dft", "known_error": "On oxides and halides that come out as metals without a U in our tests, it told rightly whether a magnet has a net moment or is an antiferromagnet in 25 of 44, and gave moments to 32 of 38 that have no magnetic order. Its competing phases and elements may have used one too. Put on one zero, their energies agreed within 0.13 meV per atom in nine of ten, but about one magnetic run in fifty ended in another state."}, "notes": ["The moments are spins alone, and a site's is that within a sphere whose radius is about 0.4 of its atom's shortest bond.", "The values with spin–orbit coupling rest on a further run, with no atom moved and the spins started along c. All the others leave it out.", "Without a U, r²SCAN can turn an insulating oxide or halide with moments into a metal.", "r²SCAN can give a metal moments that are too large, or that the real one lacks, and can choose the wrong order."], "caution": "Some of these results are doubtful; see the notes after them.", "structure": {"cell": {"a": 7.637, "b": 7.628, "c": 7.215, "beta": 119.27}, "sites": [["Ir", "4a", 0, 0, 0], ["V", "4e", 0, 0.3844, 0.25], ["O", "4e", 0, 0.9535, 0.25], ["O", "8f", 0.0161, 0.2506, 0.4469], ["O", "8f", 0.2065, 0.4809, 0.844]], "relaxed_in": "r²SCAN", "starting_structure": "a calculated one from the Alexandria database"}, "values": {"magnetic_order": "antiferromagnetic", "kind_of_order_is_decided_in_this_method": true, "net_moment_μB_per_formula_unit": 0.0, "site_moments_μB": {"Ir": [0.29, -0.29]}, "with_spin_orbit": {"sizes_of_spin_moments_μB": {"Ir": 0.0}}, "without_it_on_the_same_k_points": {"sizes_of_spin_moments_μB": {"Ir": 0.34}}, "list_of_orders": [{"order": "spins opposed in all of the Ir–Ir pairs at 3.61 Å, half at 5.36 Å and half at 5.40 Å", "energy_meV_per_magnetic_atom": -3.5}, {"order": "the ground state's order (spins opposed in all of the Ir–Ir pairs at 3.61 Å, all at 5.36 Å and none at 5.40 Å)", "energy_meV_per_magnetic_atom": -2.5}, {"order": "no moments", "energy_meV_per_magnetic_atom": 0}]}, "ground_state": {"method": "r²SCAN", "program": "dft", "energy_above_hull_meV_per_atom": 64}, "notes_on_the_results": {"notes": ["By their coarse meshes of k-points, the list's energies can be several meV off.", "Spins are opposed in all of the Ir–Ir pairs at 3.61 Å. The spins form alternating (001) layers, 3.1 Å apart. The pairs that O bridges at over 140° are Ir–O–Ir at 3.61 Å (158°), all opposed.", "This is the lowest state found from nine collinear starts. The list's distances and energies, per Ir, are from rougher runs with fewer k-points, on the structure relaxed from parallel spins. With the two compared states relaxed and with the full k-points, this state lies 4.3 meV per Ir below the state without moments. The order that is lowest in the list has no final run to set against this one, so the pattern of the opposed spins is in doubt.", "Spin–orbit coupling takes the ground state's density of states at the Fermi level from 0.11 to 0.15 per eV per atom.", "The moments vanish in a run with spin–orbit coupling, so the magnetic order that is given may exist only without it."]}}